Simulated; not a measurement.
{"formula": "KSn2VF8", "space_group": "P-1", "property": "Bader charges", "method": {"name": "r²SCAN+U+rVV10 (U = 1 eV on V), with Bader's analysis of the density", "program": "our DFT code", "known_error": "In our tests on over 100 crystals, our DFT code's and VASP's mean charges of an element differed by 0.01 e in the median, and by about 0.3 e at most, in perchlorates, where our DFT code's match a calculation with all the electrons."}, "notes": ["A Bader charge is not an oxidation state: in a salt it's usually smaller, and in an alloy it also counts how the atoms share the space.", "Our own script averages the atoms' charges, and gives any maximum of the density on a bond between two like atoms of a non-metal or metalloid to those atoms.", "The values leave out spin–orbit coupling.", "The remaining notes are on the crystal's structure and ground state.", "In our tests on five chlorides and bromides, the gap in r²SCAN with a U was up to 1.5 eV too narrow. We have tested no fluoride, whose gap may be several eV too narrow.", "r²SCAN+U+rVV10 can choose the wrong magnetic order, or give one to a crystal that really has none."], "caution": "The crystal's structure or ground state is in some doubt; see the notes after the results.", "values": {"mean_charges_e": {"K": 0.9, "Sn": 1.61, "V": 2.11, "F": -0.78}, "mean_basin_volumes_Å3": {"K": 18.9, "Sn": 21.4, "V": 7.9, "F": 14.4}}, "structure": {"cell": {"a": 5.296, "b": 5.056, "c": 7.036, "alpha": 95.89, "beta": 97.25, "gamma": 90.75}, "sites": [["K", "1a", 0, 0, 0], ["Sn", "2i", 0.5044, 0.5011, 0.2624], ["V", "1b", 0, 0, 0.5], ["F", "2i", 0.028, 0.289, 0.3528], ["F", "2i", 0.2604, 0.1563, 0.7227], ["F", "2i", 0.2591, 0.832, 0.3618], ["F", "2i", 0.2841, 0.5895, 0.0065]], "relaxed_in": "r²SCAN+U+rVV10 (U = 1 eV on V)", "starting_structure": "a calculated one from the Alexandria database"}, "ground_state": {"method": "r²SCAN+U+rVV10", "program": "our DFT code", "energy_above_hull_meV_per_atom": 34, "magnetic_order": "ferromagnetic", "kind_of_order_is_decided_in_this_method": false}, "notes_on_the_results": {"notes": ["The remaining notes are on the crystal's structure and ground state.", "The crystal's relaxation moved far from the starting structure.", "The crystal's strongest bonds, judged by their lengths, formed layers before its relaxation, and now form a three-dimensional network.", "The magnetic order is undecided, since the lowest states are too close to rank with confidence."]}, "run_times": {"this_property": ["Our DFT code, r²SCAN+U+rVV10 single point with Bader charges (12 atoms, 200 k-points, spin-polarised): 63 s on 16 vCPUs (Intel Xeon)."]}}